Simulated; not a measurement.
{"formula": "Sr3Ag3Au2", "space_group": "Cmcm", "property": "electric field gradients and quadrupole couplings", "method": {"name": "r²SCAN", "program": "dft", "known_error": "These runs use's own PAW data, which differ from the ground state's."}, "notes": ["The gradients are for atoms at rest. Vzz is the tensor's principal value of largest size. A coupling is the size of eQVzz/h, for the isotope's tabulated quadrupole moment Q (Stone, IAEA, INDC(NDS)-0833, 2021). A site's number counts its element's sites in the structure's order.", "Spin–orbit coupling is left out, which can move the gradients at and beside Au. In our tests it moved some heavy elements' by next to nothing, and Bi's in Bi₂Se₃ by over half."], "caution": "Some of these results are doubtful; see the notes after them.", "structure": {"cell": {"a": 4.683, "b": 11.266, "c": 16.242}, "sites": [["Sr", "4c", 0, 0.1289, 0.25], ["Sr", "8f", 0, 0.4028, 0.0994], ["Ag", "4c", 0, 0.8394, 0.25], ["Ag", "8f", 0, 0.111, 0.0386], ["Au", "8f", 0, 0.3013, 0.6077]], "relaxed_in": "r²SCAN", "starting_structure": "a calculated one from the Alexandria database"}, "values": {"sites": {"Sr1": {"Vzz_1e21_V_per_m2": 2.22, "asymmetry": 0.69, "isotope": "87Sr", "quadrupole_coupling_size_MHz": 16.4, "highest_NQR_line_MHz": 2.62}, "Sr2": {"Vzz_1e21_V_per_m2": 1.92, "asymmetry": 0.34, "isotope": "87Sr", "quadrupole_coupling_size_MHz": 14.2, "highest_NQR_line_MHz": 2.34}, "Ag1": {"Vzz_1e21_V_per_m2": -6.49, "asymmetry": 0.41}, "Ag2": {"Vzz_1e21_V_per_m2": 6.33, "asymmetry": 0.26}, "Au": {"Vzz_1e21_V_per_m2": 15.8, "asymmetry": 0.14, "Vzz_axis": "at 84° to its shortest bond (to Ag)", "isotope": "197Au", "quadrupole_coupling_size_MHz": 209, "highest_NQR_line_MHz": 105}}}, "ground_state": {"method": "r²SCAN", "program": "dft", "energy_above_hull_meV_per_atom": 26, "magnetic_order": "none"}, "notes_on_the_results": {"notes": ["Among the atoms of Au, Vzz lies along 2 different directions.", "By Löwdin's projections in the DFT code, Au's d orbitals hold 9.74 electrons, and dxy + dx²−y² − (dxz + dyz)/2 − dz² is −0.01, with z along the axis of Vzz. These counts move charge from anions to cations, so they compare only between sites with like neighbours, and to about 0.03 electron. A positive imbalance makes Vzz more positive, but uneven p orbitals, which aren't counted, often outweigh it.", "The gradient at Au is less sure than the known error says. Those of linear gold(I) were 11 to 38% too small, and those of square-planar gold(III) up to 1.9 mm/s off, most of all where the measured one is near zero.", "At Sr1, Sr2, Ag1 and Ag2, a coarser mesh of k-points may change the gradient by up to a quarter, or by 0.04 × 10²¹ V/m² where it is small."]}, "run_times": {"this_property": ["r²SCAN single point with electric field gradients (16 atoms, 480 k-points): 2.0 min on 4 vCPUs (Intel Xeon).", "r²SCAN single point with electric field gradients on a coarser k-mesh as a check (16 atoms, 288 k-points): 2.8 min on 4 vCPUs (Intel Xeon).", "r²SCAN single point (16 atoms, 288 k-points): 29 s on 16 vCPUs (AMD EPYC).", "Together these used 27 vCPU-minutes."]}}